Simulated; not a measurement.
{"formula": "NH4Ni(HCO2)Cl2", "space_group": "C2/c", "property": "magnetic ground state among collinear orders", "method": {"name": "r²SCAN+U+rVV10 (U = 2.4 eV on Ni)", "program": "dft", "known_error": "On oxides and halides with a U in our tests, it told rightly whether a magnet has a net moment or is an antiferromagnet in 158 of 184, missed measured ordered moments by 0.3 μB on average, and gave an order to 10 of 11 that really have none. Its competing phases and elements may have used one too. Put on one zero, their energies agreed within 0.13 meV per atom in nine of ten, but about one magnetic run in fifty ended in another state."}, "notes": ["The moments are spins alone, and a site's is that within a sphere whose radius is about 0.4 of its atom's shortest bond.", "In our tests on oxides of divalent Mn or Ni, the gap in r²SCAN with a U was mostly too narrow, by up to 1.8 eV."], "caution": "Some of these results are doubtful; see the notes after them.", "values": {"magnetic_order": "ferromagnetic", "kind_of_order_is_decided_in_this_method": false, "net_moment_μB_per_formula_unit": 2.0, "magnetisation_T": 0.17, "site_moments_μB": {"Ni": 1.66, "Cl": 0.09}, "list_of_orders": [{"order": "spins opposed in none of the Ni–Ni pairs at 3.37 Å and all at 6.78 Å", "energy_meV_per_magnetic_atom": -0.8}, {"order": "spins opposed in none of the Ni–Ni pairs at 3.37 Å and half at 6.78 Å", "energy_meV_per_magnetic_atom": -0.5}, {"order": "parallel spins", "energy_meV_per_magnetic_atom": 0}, {"order": "spins opposed in half of the Ni–Ni pairs at 3.37 Å and all at 6.78 Å", "energy_meV_per_magnetic_atom": 0.3}, {"order": "spins opposed in all of the Ni–Ni pairs at 3.37 Å and none at 6.78 Å", "energy_meV_per_magnetic_atom": 2.7}]}, "structure": {"cell": {"a": 7.483, "b": 11.311, "c": 6.734, "beta": 107.79}, "sites": [["N", "4e", 0, 0.3217, 0.25], ["H", "4e", 0, 0.6798, 0.25], ["H", "8f", 0.0171, 0.2688, 0.3805], ["H", "8f", 0.1139, 0.3756, 0.269], ["Ni", "4a", 0, 0, 0], ["C", "4e", 0, 0.7769, 0.25], ["O", "8f", 0.0099, 0.1736, 0.5863], ["Cl", "8f", 0.2328, 0.0431, 0.3285]], "relaxed_in": "r²SCAN+U+rVV10 (U = 2.4 eV on Ni)", "starting_structure": "a calculated one from the Materials Project"}, "ground_state": {"method": "r²SCAN+U+rVV10", "program": "dft", "energy_above_hull_meV_per_atom": 50}, "notes_on_the_results": {"notes": ["By their coarse meshes of k-points, the list's energies can be several meV off.", "The magnetic order is undecided, since the lowest states are too close to rank with confidence. One of them has opposed spins and no net moment, and the values are for another.", "No state is clearly lower than this one, of those found from 13 collinear starts. The list's distances and energies, per Ni, are from rougher runs with fewer k-points, on the structure relaxed from parallel spins. With the full k-points, and relaxed only where that promised a gain, the best other state lies 0.8 meV per Ni lower. That is so slight that parallel spins are shown by convention. The gap depends on the order: in r²SCAN+U+rVV10 and on the same k-points, another state, with opposed spins and no net moment, has a gap that is 0.24 eV wider. In the rougher runs, an opposed order at +0.3 meV per Ni has a gap in r²SCAN+U+rVV10 that is 0.33 eV wider than parallel spins'. The list leaves out further states, from +0.6 up."]}}